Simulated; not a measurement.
{"step": "Ta(CH3CH(CH2)CH3)Br4* + H* → TaBr4* + CH3CH(CH3)CH3*", "abbreviations": {"CH3CH(CH2)CH3": "isobutyl, C4H9"}, "face": "Al₃Ta(110)", "about": "Part of a network of reactions for the thermal atomic layer deposition of Al3Ta on itself. The slab was cut from the crystal at rev-vdW-DF2's lattice (a = 3.846, c = 8.550 Å), and is 8.1 Å thick, with its lowest 57% of atoms held and Al outermost. In rev-vdW-DF2 it had the lowest surface energy of 23 endings of 9 low-index faces that aren't polar, each in its smallest cell, at chemical potentials midway between those of the film's equilibria with its two neighbouring solids. In rev-vdW-DF2's tests of this slab with Cl, CO and an adatom, a finer k-mesh than the energies' moved an energy of adsorption by up to 0.01 eV (0.7%), a wider cell (where the site was the same) by 0.01 eV (0.6%), and more held layers by 0.04 eV (2.3%), where the percentages are of those energies' mean size.", "method": "Plane-wave PAW DFT in our DFT code. rev-vdW-DF2 made the structures and vibrations, from starts that learned potentials proposed, and r²SCAN+rVV10, optB88-vdW and RPBE are single points on those structures. optB88-vdW is close kin to rev-vdW-DF2, so their agreement shows little, and RPBE has no dispersion, so it binds large fragments too weakly. A star marks what is adsorbed. Each fragment is alone in its cell on a clean face, where a film that grows is crowded and rough. Energies are electronic, with no zero-point energy unless they say so. The slab is Al66Ta18, with its lowest 48 atoms held, in a cell of 1.40 nm² by 30 Å, with a dipole correction. Its k-mesh is 2×2 shifted for structures and 3×3 for energies, which are extrapolated from a Gaussian smearing of 0.2 eV. Each energy had a search for lower electronic states. rev-vdW-DF2's also tested for a magnet, and the other methods have spin only where it found one. Wavenumbers are with the slab held still, so by the reduced mass the stretch of a bond to one of its atoms is too low, by up to about half where that atom is much the lighter. Reactants and products are each at their lowest found, and apart, from runs that aren't among those timed here. Atoms count as bonded within 1.22 times the sum of their covalent radii plus 0.1 Å, and hollows of different stacking aren't told apart.", "search": "The learned potential PET-MAD began 18 scans and 40 guesses with the bonds half made, and refined the lowest, which it also tried at 24 other places. Another learned potential climbed from 32 copies of the lowest tops. DFT tried 3 of the lowest paths, and a lower one may exist. Moves between sites and conformers are taken to be faster than the step. One calculator jumped between all these structures, which is the likely cause of any warning on its trajectory's energy.", "known_errors": ["Against 15 barriers of small molecules on Ru, Rh, Ir and NiAl, derived from measurements (three are those of functionals that match molecular beams, one of them RPBE), the mean absolute error was 0.41 eV (46% of the mean size) in rev-vdW-DF2, 0.50 (55%) in r²SCAN+rVV10, 0.35 (39%) in optB88-vdW and 0.16 (18%) in RPBE. On average rev-vdW-DF2 put the 7 from the gas 0.56 eV (77%) too low, the 5 splittings on the surface 0.29 eV (31%) too low and the 3 recombinations 0.28 eV (22%) too high. In rev-vdW-DF2, 29 differences between them of over 0.2 eV (0.87 on average) were 58% off, and 86% had the right sign. So rev-vdW-DF2 missed our pass mark (0.2 eV and 25%, with differences under 50% off and 85% right in sign). RPBE met it. Trends between faces are barely tested. No measured case had a halogen, a precursor or a large ligand, or was on Mo or a silicide.", "In all 26 whole reactions that were checked against tabulated enthalpies (of metal halides, carbonyls and RuO₄), all four methods put the way from the gaseous precursor to the film too far uphill, by a mean 1.6 to 1.9 eV a molecule (47% to 57% of the mean size). Their spread doesn't show this error, and how it's shared among the steps is unknown.", "A random 162 steps were searched again on PET-MAD alone, about three times as hard and from another seed. In rev-vdW-DF2 its top was over 0.1 eV lower (about 14% of a typical barrier) in 24, and that much higher in 11. Only 10 of the lower ones were converged saddles that lead to the products, and those were at most 0.5 eV lower.", "As a test of the program alone, VASP made r²SCAN+rVV10 single points on the same structures for 1099 steps of smaller fragments without spin. Its barriers differed from our DFT code's by a mean 0.004 eV (0.6% of their mean size), and by at most 0.03."], "outcome": "The top is a saddle that was converged on DFT's forces, with a negative curvature along its mode. DFT relaxations from its two sides gave the structures before and after it. Those could stop at 0.05 eV/Å, so either may be a shelf and no true minimum.", "top_above_the_reactants_eV": {"r²SCAN+rVV10": 0.7, "optB88-vdW": 0.46, "RPBE": 0.58}, "reaction_energy_eV": {"rev-vdW-DF2": -1.77, "r²SCAN+rVV10": -1.6, "optB88-vdW": -1.73, "RPBE": -1.89, "range": "0.29 eV, 17% of their mean size (0.17 eV without RPBE)", "signs": "agree"}, "rates": {"about": "By transition-state theory, at kT/h over the highest in free energy of the top and the two sides, with no tunnelling, diffusion or count of equivalent paths. Where two fragments meet, a constant is per site, and is to be multiplied by both coverages. The adsorbate's atoms vibrate harmonically on a rigid slab, with imaginary modes and those under 50 cm⁻¹ raised to that, which understates the entropy of what is loosely bound.", "°C": [200, 300, 400], "forward": {"rev-vdW-DF2_zero_point_change_to_the_top_eV": -0.01, "rev-vdW-DF2_prefactor_over_the_top_at_300_°C_per_s": "2.8e+13", "log10_rate_constant_per_s": {"rev-vdW-DF2": [8.4, 9.3, 10.0], "r²SCAN+rVV10": [6.0, 7.4, 8.3], "optB88-vdW": [8.6, 9.5, 10.1], "RPBE": [7.3, 8.4, 9.2], "range": [2.6, 2.1, 1.8], "range_without_RPBE": [2.6, 2.1, 1.8]}}, "backward": {"rev-vdW-DF2_zero_point_change_to_the_top_eV": -0.13, "rev-vdW-DF2_prefactor_over_the_top_at_300_°C_per_s": "4.4e+11", "log10_rate_constant_per_s": {"rev-vdW-DF2": [-11.0, -7.0, -4.2], "r²SCAN+rVV10": [-11.6, -7.5, -4.7], "optB88-vdW": [-10.4, -6.6, -3.8], "RPBE": [-13.3, -9.0, -5.9], "range": [2.9, 2.4, 2.1], "range_without_RPBE": [1.2, 0.9, 0.9]}}}, "in_rev-vdW-DF2": {"apart": {"Ta(CH3CH(CH2)CH3)Br4*": "Ta to 4 Al and 1 Ta; Br to 1 Al (×4)", "H*": "H to 2 Al", "TaBr4*": "Ta to 4 Al and 1 Ta; Br to 1 Al (×4)", "CH3CH(CH3)CH3*": "no bond to the slab"}, "along_the_path": {"before": {"eV_against_the_top_on_the_structures_mesh": -0.54, "parting_Ta1–C6_Å": 2.2, "forming_C6–H19_Å": 2.24, "bonded": "Ta to 1 Al; Br to 1 Al (×3); H to 1 Al"}, "top": {"eV_against_the_top_on_the_structures_mesh": 0.0, "parting_Ta1–C6_Å": 2.52, "forming_C6–H19_Å": 1.47, "bonded": "Ta to 2 Al and 1 Ta; Br to 1 Al (×3); H to 1 Al"}, "after": {"eV_against_the_top_on_the_structures_mesh": -2.3, "parting_Ta1–C6_Å": 6.94, "forming_C6–H19_Å": 1.1, "bonded": "Ta to 4 Al and 1 Ta; Br to 1 Al (×4)"}}, "at_the_top": {"bonds_to_the_slab_Å": {"Ta1–Al(s)": [2.81, 3.2], "Ta1–Ta(s)": [3.58], "Br2–Al(s)": [2.54], "Br3–Al(s)": [2.62], "Br4–Al(s)": [2.44], "H19–Al(s)": [1.88]}, "own_bonds_Å": {"Ta1–Br2": 2.61, "Ta1–Br3": 2.6, "Ta1–Br4": 2.79, "Ta1–Br5": 2.6, "Ta1–C6": 2.52, "C6–C9": 1.54, "C9–C11": 1.53, "C9–C15": 1.53, "Ta1–H19": 1.83}, "bader_charge_e": -1.67, "bader_charges_e": {"Ta1": 1.54, "Br2": -0.65, "Br3": -0.65, "Br4": -0.71, "Br5": -0.53, "C6": -0.25, "C9": 0.07, "C11": 0.03, "C15": 0.01}, "work_function_eV": {"clean": 4.01, "with_it": 4.81}, "d_band_centre_of_the_bonded_atoms_when_clean_eV": 0.47, "largest_move_of_a_slab_atom_Å": 0.12, "wavenumbers_cm-1": "619i 24 30 32 44 52 53 65 71 76 96 102 116 124 129 143 154 168 182 186 229 232 243 304 372 402 492 636 803 837 895 937 938 1018 1081 1143 1161 1196 1275 1281 1345 1369 1404 1428 1434 1446 1452 1765 2723 2914 2917 2940 2980 2991 3000 3010 3033", "structure_Å": "Ta1 0.00 0.00 2.26; Br2 -1.88 -1.77 2.63; Br3 1.74 1.92 2.43; Br4 -1.93 2.00 2.45; Br5 -0.31 0.44 4.81; C6 1.53 -1.70 3.31; H7 1.08 -1.55 4.30; H8 1.33 -2.75 3.02; C9 3.04 -1.42 3.33; H10 3.32 -0.90 2.38; C11 3.46 -0.50 4.48; H12 2.86 0.41 4.52; H13 3.33 -1.03 5.44; H14 4.52 -0.22 4.39; C15 3.84 -2.73 3.38; H16 3.60 -3.38 2.52; H17 4.92 -2.53 3.38; H18 3.59 -3.29 4.30; H19 1.12 -1.41 1.94; Ta(s) -0.44 0.61 -1.24; Al(s) 0.94 -1.50 0.07; Al(s) -1.81 -1.53 0.10; Al(s) 0.93 2.67 0.05; Al(s) -1.83 2.70 0.10"}}, "run_times": ["a search for a fragment's poses with the learned potential PET-MAD (102 atoms): 867 s on 16 vCPUs (AMD EPYC).", "a search for a step's saddles with the learned potential PET-MAD (103 atoms): 2,727 s on 16 vCPUs (AMD EPYC).", "rev-vdW-DF2 search for a saddle and its ends in our DFT code, with the learned potential PET-MAD choosing the steps, 2 runs (103 atoms): 1,218 to 6,271 s each on 16 vCPUs (Intel Xeon).", "rev-vdW-DF2 relaxation of a slab in our DFT code (84 atoms): 35 s on 16 vCPUs (AMD EPYC).", "rev-vdW-DF2 single point on a slab in our DFT code, with a search for lower electronic states, 3 runs (84 to 103 atoms): 50 to 1,004 s each on 16 vCPUs (AMD EPYC, Intel Xeon).", "r²SCAN+rVV10 single point on a slab in our DFT code, with a search for lower electronic states, 2 runs (84 to 103 atoms): 163 to 213 s each on 16 vCPUs (AMD EPYC).", "optB88-vdW single point on a slab in our DFT code, with a search for lower electronic states, 2 runs (84 to 103 atoms): 52 to 82 s each on 16 vCPUs (AMD EPYC).", "RPBE single point on a slab in our DFT code, with a search for lower electronic states, 2 runs (84 to 103 atoms): 55 to 132 s each on 16 vCPUs (AMD EPYC, Intel Xeon).", "searches for saddles and their ends with a learned potential, and not DFT (103 atoms): 31 s on one shared H100.", "rev-vdW-DF2 force constants of an adsorbate by finite differences in our DFT code, 4 runs (103 atoms): 443 to 694 s each on 16 vCPUs (AMD EPYC, Intel Xeon)."]}